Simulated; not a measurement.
{"formula": "Na3Ca2US6", "space_group": "C2/m", "property": "band gap", "method": {"name": "HSE06, without phonons or spin–orbit coupling", "program": "dft", "known_error": "We have no test on such magnets, and in our tests on four magnetic dioxides of actinides HSE06 missed the measured gap by 0.3 eV on average."}, "notes": ["Whether the gap is direct is judged in the zone of the magnetic cell, which is twice as large as the crystal's primitive cell and folds its bands.", "Spin–orbit coupling, which is left out, splits a partly filled f shell, and may change this gap markedly.", "The remaining notes are on the crystal's structure and ground state.", "A partly filled 5f shell has several states in r²SCAN, and a calculation can end in one that is up to 0.1 eV per atom above the lowest, with another gap and another ranking of the magnetic orders.", "The ground state's moments on uranium are the spins alone, without the orbital moments that spin–orbit coupling brings. The real moments on uranium, and their order, may be quite different, or they may vanish.", "r²SCAN puts the filled 5f levels of uranium too high and the empty ones too low, so the real gap may be much wider than r²SCAN's.", "r²SCAN can choose the wrong magnetic order, or give one to a crystal that really has none."], "structure": {"cell": {"a": 6.953, "b": 12.045, "c": 6.979, "beta": 109.5}, "sites": [["Na", "2a", 0, 0, 0], ["Na", "4g", 0, 0.3317, 0], ["Ca", "4h", 0, 0.1667, 0.5], ["U", "2d", 0, 0.5, 0.5], ["S", "4i", 0.2634, 0, 0.7258], ["S", "8j", 0.2331, 0.3434, 0.7298]], "relaxed_in": "r²SCAN", "starting_structure": "a calculated one from the Alexandria database"}, "values": {"band_gap_eV": 3.01, "gap_type": "direct", "least_direct_gap_eV": 3.01, "band_gap_with_spin_orbit_eV": null}, "ground_state": {"method": "r²SCAN", "program": "dft", "energy_above_hull_meV_per_atom": 0, "band_gap_eV": 1.53, "band_gap_with_spin_orbit_eV": 1.27, "magnetic_order": "antiferromagnetic"}, "notes_on_the_results": {"notes": ["HSE06 with spin–orbit coupling isn't set up here for magnets. The change that the coupling makes in r²SCAN would leave a gap of 2.75 eV, but what it does to this partly filled shell there needn't hold in HSE06."]}, "run_times": {"this_property": ["HSE06 single point with band energies, 2 runs (24 atoms, 12 k-points, bands at 6 k-points, spin-polarised): 4.8 to 11 min each on 16 vCPUs.", "PBEsol+U single point, 2 runs (24 atoms, 9 k-points, spin-polarised): 30 to 31 s each on 4 vCPUs (Intel Xeon).", "PBEsol+U search for the lowest filling of the orbitals (24 atoms, 9 k-points, spin-polarised, light settings): 31 s on 4 vCPUs (Intel Xeon).", "Together these used 4.4 vCPU-hours."]}}